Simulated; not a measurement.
{"material": "amorphous Ta₆₀Nb₃₃Zr₇ oxide", "nominal_atomic_percent": {"Nb": 9.52, "O": 71.14, "Ta": 17.32, "Zr": 2.02}, "how_its_cells_were_made": "The learned potential PET-MAD-S 1.6 cooled 6 melts of about 102 atoms (starting temperature 4000 to 4500 K) at 87 to 99 K/ps, with its pressure corrected to DFT's, to 45% of their starting temperature, and then to 300 K in a few ps. VASP, in r²SCAN+rVV10 without spin, then relaxed each glass's atoms and volume at 0 K. Springs kept the hot anions from pairing. So fast a quench leaves more disorder than a real glass has, and the composition may really crystallise or unmix.", "cell": "Number 3 of 6. One cell's values scatter about the glass's.", "atoms_in_the_cell": {"Nb": 9, "O": 69, "Ta": 17, "Zr": 2}, "structure": {"method": "A learned potential's quench, last relaxed in r²SCAN+rVV10 by our DFT code.", "cubic_cell_side_angstrom": 11.238, "positions_angstrom": {"Nb": [[7.01, 0.69, 10.9], [8.35, 8.81, 10.39], [10.26, 2.68, 10.17], [0.63, 9.45, 4.97], [6.63, 6.3, 3.98], [9.9, 5.53, 8.04], [3.41, 0.53, 3.98], [2.7, 7.55, 9.86], [2.2, 9.34, 1.56]], "O": [[6.64, 4.33, 0.2], [3.77, 9.02, 0.06], [1.94, 11.06, 4.71], [5.5, 7.84, 4.14], [5.87, 0.52, 3.15], [9.39, 5.53, 0.77], [4.63, 8.09, 7.13], [2.31, 5.16, 4.07], [10.04, 8.49, 11.01], [10.42, 7.47, 2.15], [3.69, 3.99, 0.65], [0.34, 2.7, 4.86], [7.66, 9.81, 4.16], [4.57, 10.24, 4.74], [4.58, 7.24, 9.65], [11.05, 4.2, 7.22], [6.9, 0.54, 8.99], [9.87, 1.12, 6.21], [10.75, 6.2, 9.74], [1.37, 8.06, 0.03], [0.91, 3.17, 10.21], [5.0, 2.84, 7.68], [2.15, 7.58, 8.1], [9.92, 9.26, 5.74], [0.28, 7.51, 4.72], [9.07, 9.9, 8.77], [10.59, 1.63, 8.41], [3.28, 1.17, 9.25], [6.27, 5.25, 5.39], [0.98, 5.7, 0.99], [4.17, 1.53, 5.48], [8.16, 7.48, 8.85], [7.4, 2.02, 0.91], [2.68, 2.26, 3.5], [7.07, 5.54, 2.28], [8.4, 5.02, 7.2], [3.41, 10.58, 2.4], [3.0, 7.72, 2.34], [7.16, 8.13, 6.68], [1.97, 10.92, 0.25], [10.74, 10.79, 4.12], [7.94, 2.45, 7.58], [1.22, 3.35, 1.7], [5.15, 0.23, 11.12], [3.8, 10.86, 7.16], [8.49, 6.72, 4.31], [8.09, 10.72, 6.68], [6.27, 8.9, 9.69], [9.36, 4.07, 9.49], [1.13, 9.76, 6.74], [2.64, 8.4, 5.26], [1.89, 2.11, 7.07], [2.39, 5.7, 10.12], [1.04, 9.35, 2.91], [8.45, 1.01, 3.69], [9.82, 2.93, 0.7], [10.91, 4.87, 3.52], [10.08, 7.2, 7.21], [8.93, 1.22, 10.07], [4.78, 5.6, 3.22], [6.68, 2.67, 5.21], [4.89, 6.5, 0.78], [5.8, 9.12, 1.77], [7.43, 7.61, 0.28], [2.95, 9.6, 9.1], [6.03, 5.64, 8.05], [8.28, 3.49, 2.97], [5.54, 3.16, 2.56], [7.85, 10.36, 0.2]], "Ta": [[10.81, 6.77, 0.29], [8.63, 0.84, 8.07], [3.0, 9.13, 7.07], [5.26, 4.71, 1.49], [9.07, 11.03, 4.92], [6.91, 2.18, 3.48], [10.29, 6.57, 3.72], [1.9, 4.3, 0.12], [1.35, 3.65, 3.53], [3.71, 1.53, 7.3], [8.27, 4.04, 1.19], [6.05, 7.45, 8.21], [5.91, 9.85, 3.53], [8.83, 8.72, 7.24], [5.54, 8.1, 0.18], [3.44, 10.95, 10.37], [0.08, 2.41, 6.69]], "Zr": [[6.61, 3.89, 6.95], [3.4, 6.92, 3.99]]}}, "density": {"method": "The volume that VASP's r²SCAN+rVV10 gave after the learned potential's quench.", "known_error": "It was 4% from the measured density (root mean square) in 45 oxide glasses and dense films.", "g_per_cm3": 6.08}, "thermal_conductivity": {"method": "Calculated by the harmonic theory of Allen and Feldman, in r²SCAN+rVV10 without spin, by our plane-wave PAW DFT code. That relaxed the cell's atoms again at its volume, to 0.003 eV/Å, and found its force constants by perturbation theory, at 500 eV and Γ. They were interpolated to 4×4×4 wavevectors, with the long-ranged forces of the Born charges. A mode's diffusivity sums its couplings to the others by the heat flux, and we gave that sum's delta function a Gaussian's standard deviation of 1.1 meV, which is four spacings of the lower half of the modes. The modes have Bose–Einstein statistics, and the structure is frozen at every temperature. Anharmonicity, the long free paths of sound waves, any electrons' heat and a film's interfaces are left out.", "known_error": "It usually reads low, and it failed its check on films. For about 55 bulk oxide glasses at room temperature, it gave a median 0.8 of the measured value, and 0.65 to 1.1 for eight in ten. About a quarter of those were measured as diffusivities, which we multiplied by our own heat capacities. For 19 oxide and nitride films the median was 0.8 too, but that range was 0.5 to 1.6, and it predicted the changes between one laboratory's films no better than assuming none. In–Zn and In–Ga–Zn oxides read 0.45 to 0.75, and no oxide of Hf or Zr could be checked. Other temperatures are nearly unchecked, and the cold values can be much lower still, as Si₃N₄'s was at 100 K.", "at_300_k_w_per_m_k": 0.655, "along_x_y_and_z_at_300_k_w_per_m_k": [0.652, 0.673, 0.641], "by_temperature_w_per_m_k": {"100 K": 0.349, "150 K": 0.469, "200 K": 0.552, "250 K": 0.612, "300 K": 0.655, "400 K": 0.712, "500 K": 0.746, "600 K": 0.767}}, "dielectric_response": {"method": "Perturbation theory in r²SCAN+rVV10 by our DFT code, on a shifted 2×2×2 mesh, with the ions' part from the harmonic modes at Γ. One soft mode can dominate that part in a cell.", "known_error": "These weren't themselves checked against measurements. In 356 oxide cells both constants were a median 2% above those of a method in VASP, whose static constant erred by about 25% against measured oxides. That one was 1.6 to 1.8 times too high for five of nine films with much La or Zr, and only 0.4 to 0.6 of the four highest measured constants, those of Nb₂O₅, SrTa₂O₆, LaLuO₃ and a bismuth borate.", "electronic_dielectric_constant": 4.22, "static_dielectric_constant": 18.3, "mean_born_charges_e": {"Nb": 5.92, "O": -2.45, "Ta": 6.12, "Zr": 5.91}}, "run_times": ["r²SCAN+rVV10 relaxation, perturbation theory with a field and Allen–Feldman sums in our DFT code (97 atoms): 522 s on 16 vCPUs (AMD EPYC)."]}